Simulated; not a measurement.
{"formula": "MgHg3Se4", "space_group": "I-42m", "property": "Seebeck coefficient against doping and temperature", "of": {"carriers": "electrons"}, "method": {"name": "Boltzmann equation at a constant relaxation time, on HSE06's bands with spin–orbit coupling, as our own script fitted them to its levels and r²SCAN's", "program": "The DFT code and BoltzTraP2 26.3.1", "known_error": "In our tests on 16 doped crystals with gaps under 1 eV in r²SCAN, it missed 66 measured coefficients by 20 μV/K in the median, and nine in ten by under 70."}, "notes": ["BoltzTraP2 interpolated the bands from 108 k-points that symmetry leaves distinct, and misses further points near the edges by about 1 meV.", "Each mass is that of one parabolic band with as many electrons and the same conductivity or Seebeck coefficient. Those are of the electrons alone, and count the undoped crystal's own among them.", "The values without an axis are for grains of all orientations side by side.", "While one sign of carrier conducts, the coefficient depends on how the relaxation time changes with energy, and not on its length. The second set of values has scattering in proportion to the density of states, which in doped crystals missed measurements by more, nearly always falling short, and sometimes had the wrong sign.", "The highest power factor is sought among the dopings of 10¹⁷ to 10²¹ per cm³ that give the coefficient the carriers' own sign, and leave the Fermi level within 0.5 eV of the gap.", "Doping only moves the Fermi level in the static crystal's bands, which is crude at 10²¹ per cm³. Phonon drag and polarons are left out, and whether the crystal can be so doped or so heated isn't calculated."], "caution": "Some of these results are doubtful; see the notes after them.", "structure": {"cell": {"a": 6.089, "c": 12.171}, "sites": [["Mg", "2a", 0, 0, 0], ["Hg", "2b", 0, 0, 0.5], ["Hg", "4d", 0, 0.5, 0.25], ["Se", "8i", 0.2431, 0.2431, 0.1218]], "relaxed_in": "r²SCAN+rVV10", "starting_structure": "a calculated one from the Alexandria database"}, "values": {"net_doping_per_cm3": [1e+18, 1e+19, 1e+20, 1e+21], "seebeck_coefficient_microvolt_per_K": {"300 K": [-172, -55, null, null], "600 K": [-261, -106, null, null], "900 K": [-306, -150, null, null]}, "seebeck_coefficient_with_scattering_by_density_of_states_microvolt_per_K": {"300 K": [-120, -21, null, null], "600 K": [-198, -51, null, null], "900 K": [-244, -82, null, null]}, "seebeck_coefficient_by_axis_microvolt_per_K": {"a": {"300 K": [-172, -55, null, null], "600 K": [-261, -106, null, null], "900 K": [-306, -150, null, null]}, "c": {"300 K": [-172, -55, null, null], "600 K": [-261, -106, null, null], "900 K": [-306, -150, null, null]}}, "conductivity_over_relaxation_time_1e18_per_ohm_m_s": {"300 K": [0.33, 2.6, null, null], "600 K": [0.3, 2.5, null, null], "900 K": [0.28, 2.3, null, null]}, "conductivity_over_relaxation_time_by_axis_1e18_per_ohm_m_s": {"a": {"300 K": [0.34, 2.7, null, null], "600 K": [0.3, 2.5, null, null], "900 K": [0.29, 2.3, null, null]}, "c": {"300 K": [0.32, 2.5, null, null], "600 K": [0.29, 2.4, null, null], "900 K": [0.27, 2.2, null, null]}}, "undoped_seebeck_coefficient_microvolt_per_K": {"600 K": -455, "900 K": -297}, "undoped_seebeck_coefficient_with_scattering_by_density_of_states_microvolt_per_K": {"600 K": -550, "900 K": -354}, "undoped_seebeck_coefficient_by_axis_microvolt_per_K": {"a": {"600 K": -458, "900 K": -299}, "c": {"600 K": -451, "900 K": -294}}, "undoped_conductivity_over_relaxation_time_1e18_per_ohm_m_s": {"600 K": 0.005, "900 K": 0.083}, "undoped_conductivity_over_relaxation_time_by_axis_1e18_per_ohm_m_s": {"a": {"600 K": 0.0051, "900 K": 0.085}, "c": {"600 K": 0.0048, "900 K": 0.081}}, "undoped_carriers_of_each_sign_per_cm3": {"600 K": 1.5e+16, "900 K": 2.8e+17}, "fermi_level_above_the_conduction_band_bottom_eV": {"300 K": [0.03, 0.19, null, null], "600 K": [-0.02, 0.17, null, null], "900 K": [-0.08, 0.14, null, null]}, "conductivity_mass_in_electron_masses": {"300 K": [0.084, 0.11, null, null], "600 K": [0.095, 0.11, null, null], "900 K": [0.11, 0.12, null, null]}, "seebeck_mass_in_electron_masses": {"300 K": [0.075, 0.086, null, null], "600 K": [0.08, 0.089, null, null], "900 K": [0.087, 0.094, null, null]}, "highest_power_factor_over_relaxation_time_1e10_W_per_m_K2_s": {"300 K": 1.0, "600 K": 2.8, "900 K": 5.2}, "doping_at_that_power_factor_per_cm3": {"300 K": 2e+18, "600 K": 6e+18, "900 K": 1e+19}, "seebeck_coefficient_at_that_power_factor_microvolt_per_K": {"300 K": -136, "600 K": -131, "900 K": -128}, "gap_of_these_bands_eV": 0.69}, "ground_state": {"method": "r²SCAN+rVV10", "program": "dft", "energy_above_hull_meV_per_atom": 36, "magnetic_order": "none"}, "notes_on_the_results": {"notes": ["The bands are r²SCAN's, corrected by a fit to HSE06's own levels at 35 k-points. Near the edges the fit misses a point that is left out of it by about 3 meV, on average.", "The bands have a gap of 0.69 eV, against a gap of 0.25 eV in r²SCAN with spin–orbit coupling. HSE06 was made self-consistent on a thin k-mesh, which can widen a narrow gap by about 0.05 eV.", "Within 0.3 eV of their bottom, the conduction bands have minima at Γ (one valley).", "The undoped crystal's own electrons and holes change the coefficient by 10 μV/K or more up to 10¹⁸ per cm³ at 900 K, and the second set's often at heavier doping and lower temperature too. Those values hang on the gap, and on giving electrons and holes the same relaxation time.", "The undoped values hang on the gap, and the coefficient above all on the assumption that electrons and holes have the same relaxation time. At 600 K they hold only for a perfect crystal, since a real one's defects can outnumber so few carriers. At 300 K the gap is too wide for the sums to give them.", "A null Seebeck coefficient at one doping is where the Fermi level would lie over 0.5 eV beyond the gap, which wasn't calculated.", "The remaining notes are on the crystal's structure and ground state.", "In r²SCAN+rVV10, a gap as narrow as this crystal's is often half the real one, or less."]}, "run_times": {"this_property": ["r²SCAN single point, 2 runs (8 atoms): 8 s (75 k-points) and 12 s (200 k-points) on 4 vCPUs (AMD EPYC).", "r²SCAN single point with band energies, 3 runs (8 atoms, 5×5×5 k-mesh): from 8 s (bands at 3 k-points) to 18 s (bands at 70 k-points) on 4 vCPUs (AMD EPYC), summing to 35 s.", "r²SCAN+SOC single point with band energies, 4 runs (8 atoms, 75 k-points): from 13 s (bands at 12 k-points) to 27 s (bands at 76 k-points) on 16 vCPUs (AMD EPYC), summing to 80 s.", "r²SCAN+SOC single point with band energies, 2 runs (8 atoms, 75 k-points): 27 s (bands at 5 k-points) and 27 s (bands at 4 k-points) on 4 vCPUs (AMD EPYC).", "Gaussian-process model of a hybrid's correction to the bands, 3 runs: 1 s each on 4 vCPUs (AMD EPYC), summing to 3 s.", "HSE06+SOC single point with band energies, 2 runs (8 atoms, 16 k-points, light settings): 2.3 min (bands at 12 k-points) and 2.6 min (bands at 18 k-points) on 16 vCPUs (AMD EPYC).", "BoltzTraP2, band interpolation and Boltzmann transport (8 atoms, 10 bands, 108 irreducible k-points): 6 s on 4 vCPUs (AMD EPYC).", "BoltzTraP2, band interpolation and search for valleys (8 atoms, 10 bands, 108 irreducible k-points): 6 s on 4 vCPUs (AMD EPYC).", "Together these used 1.8 vCPU-hours."]}}